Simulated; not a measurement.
{"film": "amorphous In–Ga–Zn oxide (In:Ga:Zn = 10:1:1)", "defect": "one added H", "series": "Added H atoms in amorphous In–Ga–Zn oxide (In:Ga:Zn = 10:1:1), from site to site", "method": "Plane-wave PAW DFT in our DFT code, at the one k-point (¼, ¼, ¼) and at the film's own fixed lattice. r²SCAN found the structures, with the middle of a smooth cutoff at 330 eV in the searches and then at 540 eV. HSE06, DD-PBE0 and HISS are single points at those structures, at 510 eV. DD-PBE0 has 1/ε∞ = 0.25 of exact exchange, by the film's calculated ε∞, and HISS is a double range-separated hybrid. An even number of electrons was relaxed without spin, and then tested for a lower magnetic state in r²SCAN, but in the hybrids only at saddles with a narrow gap. \"HSE06, relaxed\" is no single point, but has each structure converged again in HSE06. At each charge DFT relaxed starting structures about the site, and for a full shell that stayed there a learned potential proposed more. The lowest form at the site was taken, which needn't be the lowest in the cell. Where hops were searched, it then settled, step by step, into any lower minimum that it reaches with its electrons kept, either over less than 0.2 eV or, if that minimum is no hop away, by a way no higher than its lowest hop. Values are for the settled form unless they say otherwise. H was searched throughout one sphere, of radius 3.5 Å about an O, so its forms lie at different places. At +1 it's a hydroxyl. At −1 it was searched as H⁻ on metal, and separately as a hydroxyl beside two electrons that metals trap within 4.2 Å of the H, and a level takes the lower of those in each method unless it says otherwise. That second search mostly began by drawing two metals together as the O between them made way. It had no learned potential, hops or settling, so how fast its form arises is unknown, and charge 0 wasn't started from it. A formation energy has the Fermi level at the conduction edge, counts O from ½O₂ and H from ½H₂ at rest, and has Kumagai and Oba's correction for a charge's images. A level (q/q′) is the Fermi level at which those charges tie. Levels are counted from the same method's conduction edge in the perfect cell, with its atoms at rest, so a negative one is in the gap and a positive one in the band. That edge is at Γ, from a 2×2×2 mesh. Electrons that spread over more than a quarter of the atoms are the band's, and give no value. Atoms' shares and charges, lengths and harmonic wavenumbers are r²SCAN's. A free energy adds the ideal gas and three modes for each atom that comes or goes, and no other change in the film's vibrations or edges. To see whether the glass itself had relaxed, each full shell's form was undone, with any missing O put back in the best of up to 25 holes. A form one hop away wasn't, and may include such a gain. It's the end of one of the lowest few hops, and others may end lower. In, Ga and Zn count as bonded to O within 2.65, 2.35 and 2.5 Å, and to H within 2.45, 2.2 and 2.25. A bond to O is broken or made if it passes that by 0.15 Å on both sides. Coordinates are in Å from the O, the vacant site, the H or the middle of two H.", "film's_making": "The film is modelled by 7 cubic, periodic and stoichiometric cells of 177 atoms, with no surface and no hydrogen of their own. A learned potential cooled each from a melt, at 30 K/ps from 1,900 to 700 K, at no pressure. Most compositions were cooled more slowly, but those like this one then tend to crystallise. 1 more of this film's cells was dropped for beginning to crystallise. r²SCAN relaxed the cells to zero pressure, though a cube keeps a shear stress of about 1 GPa, and aged them: it put a vacancy (neutral, and +2) or a proton at each O, or a hydride beside each metal atom, relaxed, undid that and relaxed again, and kept any form that was over 0.04 eV lower with no O–O or metal–metal bond. A wider search can still find lower ones. A sputtered or ALD film isn't made so, and its structure may differ.", "known_errors": "At 34 sites r²SCAN's search was repeated with twice the effort and another seed. Of their 60 forms, 49 kept their energy within 0.05 eV. Seven came out lower, by up to 0.4 eV (about 30% of r²SCAN's gap), and four higher, by up to 0.75. Forms in five compositions were relaxed again in cells eight times as large, in r²SCAN at the lower cutoff and with no new search. Some bare vacancies then gave their electrons to the band, and fell by 0.4 to 1.5 eV (30% of r²SCAN's gap or more), so the small cell can hold forms that a film wouldn't. They were all three neutral ones whose filled level lay within 0.3 eV of the conduction edge, three of 13 from there to 0.7, and seven of nine at +1 within 0.6, but none of 13 deeper forms. With electrons kept at the defect, 39 levels moved by 0.05 eV (root mean square; 4% of that gap), and 81 formation energies by 0.06, but 20 others, in which more than five atoms move over 0.5 Å, by 0.18 (15%). At the same structures, 16 r²SCAN levels differed in VASP by 0.04 eV, and 40 formation energies by 0.07 (root mean squares; 3 and 5% of the gap). From each method's conduction edge, 29 levels lay on average 0.57 eV higher in r²SCAN than in the RPA with G₀W₀'s edge, and 0.40 higher in HSE06 (19 and 14% of G₀W₀'s gap). DD-PBE0's and HISS's differed from the RPA's by 2 and 5% of it (root mean squares), though their gaps are 17% wider. Those tests were made before the hydroxyl was searched at −1. With about twice the starts its energy stayed within 0.05 eV at 17 of 24 sites, fell at six, by up to 0.3 eV (about 25% of r²SCAN's gap), and rose at one, by 0.4. A site then also starts from the whole cell's other minima, which lowered about one in eight, by a median of 0.3 eV and up to 1.2. Others may be missed by as much. In cells eight times as large, 20 forms with two electrons trapped beside one H were relaxed again too. Five of the nine whose filled level lay over r²SCAN's conduction edge or within 0.3 eV of it gave them to the band, but none of 11 deeper ones. With their electrons kept, their levels moved by 0.05 eV (root mean square; 3% of r²SCAN's gap). With the hydroxyl, 13 r²SCAN levels differed in VASP by 0.02 eV (2% of the gap), and 11 lay on average 0.57 eV over the RPA's, HSE06's 0.36 over, DD-PBE0's 0.04 under and HISS's 0.06 over (19, 12, 1 and 2% of G₀W₀'s gap). The correction for images puts its whole charge at the H, which by a model of two point charges lowers its level by about 0.02 eV.", "lab_check": "We found no measured thermodynamic level or formation energy of this defect in an amorphous film, so those and their trends with composition are unchecked. r²SCAN and HSE06 make H a shallow donor in crystalline ZnO, In₂O₃ and β-Ga₂O₃, as H or muonium is observed to be, while DD-PBE0 and HISS put its (+1/−1) level 0.3 eV under β-Ga₂O₃'s conduction edge. In dense amorphous InGaZnO₄ each method makes the lowest H⁺ stabler than the lowest H⁻ up to the conduction edge, in all eight cells, and in HSE06 no neutral atom was stable at any of 58 sites, as measured carriers and muons imply. A hydroxyl beside two trapped electrons, which was searched after that check, is stabler than the cell's lowest H⁺ at the edge in one of them in DD-PBE0 and HISS, and in none in r²SCAN or HSE06. With no bar set, H⁻'s filled level there (at the 50 or so sites where it stood out from the valence band) was on average 27% shallower in HSE06 than a measured state that grows with H but may be OH's, and 3 to 6% deeper in HISS and DD-PBE0. Five of hydrogen's harmonic wavenumbers in crystalline ZnO and In₂O₃ were 5.3% from measured ones in r²SCAN (root mean square, with the stretches' anharmonicity taken out), which just misses our bar of 5%. HSE06's gap of amorphous InGaZnO₄ is 21% under measured ones, and DD-PBE0's and HISS's are 8 to 9% over.", "cell": {"atoms": "In60 Ga6 Zn6 O105", "side_Å": 13.31, "film's_density_g/cm³": 6.57}, "site": "cell 6, site 79, an O that was chosen at random, apart from its cell's others", "cell's_gap_eV": {"r²SCAN": 1.04, "HSE06": 2.03, "DD-PBE0": 2.72, "HISS": 2.94, "HSE06, relaxed": 2.1}, "calculated_static_permittivity_in_the_correction": 14.6, "charges": [{"charge": "+1", "starting_structures": "59, of which 8 went to another place or bonding", "hydrogen_is": "a hydroxyl", "hydrogen": [{"nearest_O_Å": 0.97, "next_O_Å": 2.13, "between_those_O_Å": 2.79, "nearest_O's_metals": "In at 2.16 Å (6 O), In at 2.22 Å (5 O), In at 2.46 Å (6 O)", "Bader_charge_e": 0.58}], "from_the_chosen_site_Å": 2.51, "film's_change": {"furthest_move": "Ga by 1.23 Å", "move_over_0.5_Å": "1 Ga and 1 O", "bonds_broken": "2 In–O and 2 Ga–O", "bonds_made": "1 In–O and 1 Ga–O"}, "atoms_within_3.5_Å_xyz": "H 0.00 0.00 0.00; O 0.69 0.19 -0.65; O -1.33 -1.65 -0.15; O 1.14 -1.20 1.83; In 2.34 -0.97 0.13; In 1.03 2.34 -0.20; O -1.16 2.28 -0.36; In -0.21 -1.70 -1.94; O 0.55 1.72 1.89; In -0.82 -2.05 1.79; In -1.58 1.82 1.98; O -1.87 -0.38 2.61; O 1.52 -2.64 -1.16; In -2.19 1.53 -2.04; O 0.48 -0.33 -3.36", "H's_wavenumbers_cm⁻¹": [3664, 930, 714], "formation_energy_eV": {"r²SCAN": -1.26, "HSE06": -1.17, "DD-PBE0": -0.87, "HISS": -0.86, "HSE06, relaxed": -1.15}, "of_which_the_images'_correction_in_r²SCAN_eV": 0.08, "a_lower_form_one_hop_away": {"hop": "the proton moves to another O", "barrier_in_r²SCAN_eV": 0.61, "formation_energy_eV": {"r²SCAN": -1.46, "HSE06": -1.55, "DD-PBE0": -1.25, "HISS": -1.48, "HSE06, relaxed": -1.51}}, "to_add_for_a_free_energy_eV": {"for its H, against 0.05 bar of H₂": {"100 °C": 0.45}}}, {"charge": "0", "searched_without": "any start from the hydroxyl beside trapped electrons, which with one electron may be a form too, and the lowest", "starting_structures": "2, of which 2 gave electrons to the conduction band", "no_form": "r²SCAN found none here, and the hybrids weren't tried."}, {"charge": "−1", "searched_as": "H⁻ on metal", "starting_structures": "45, of which 1 went to another place or bonding and 13 gave electrons to the conduction band", "hydrogen_is": "H on metal", "hydrogen": [{"nearest_O_Å": 2.506, "its_metals": "In at 1.74 Å (4 O), In at 1.96 Å (6 O)", "Bader_charge_e": -0.4}], "from_the_chosen_site_Å": 2.48, "film's_change": {"furthest_move": "O by 0.61 Å", "move_over_0.5_Å": "1 O"}, "atoms_within_3.5_Å_xyz": "H 0.00 0.00 0.00; In -0.80 1.44 -0.54; In 1.13 -1.53 -0.48; O 2.44 0.22 0.53; O -0.93 -2.02 -1.21; O 0.11 -2.30 1.26; O 0.18 2.38 1.22; O -2.62 0.76 0.22; O 1.93 -0.29 -2.00; In -1.89 -2.33 0.55; O -0.66 1.33 -2.72; In 2.33 2.23 1.28", "H's_wavenumbers_cm⁻¹": [1882, 669, 616], "highest_filled_Kohn–Sham_level_with_over_8%_on_H,_where_near_or_over_the_valence_edge_eV": {"r²SCAN": -0.89, "HSE06": -1.67, "DD-PBE0": -2.34, "HISS": -2.45, "HSE06, relaxed": -1.72}, "formation_energy_eV": {"r²SCAN": 1.21, "HSE06": 1.07, "DD-PBE0": 0.76, "HISS": 0.62, "HSE06, relaxed": 1.03}, "of_which_the_images'_correction_in_r²SCAN_eV": 0.1, "to_add_for_a_free_energy_eV": {"for its H, against 0.05 bar of H₂": {"100 °C": 0.31, "250 °C": 0.43}}}, {"charge": "−1", "searched_as": "a hydroxyl beside two trapped electrons", "starting_structures": "98, of which 77 gave electrons to the conduction band, 7 went to another place or bonding and 2 trapped their charge elsewhere in the film", "hydrogen_is": "a hydroxyl", "hydrogen": [{"nearest_O_Å": 0.986, "next_O_Å": 1.68, "between_those_O_Å": 2.59, "nearest_O's_metals": "In at 2.13 Å (5 O), In at 2.16 Å (6 O)", "Bader_charge_e": 0.6}], "trapped_electrons": {"of_the_highest_filled_level": "In with 4 O has 22% (and gains 0.71 e), In with 4 O has 7% (and gains 0.25 e), In with 4 O has 6% (and gains 0.20 e)", "closest_of_those_metals": "In–In at 2.95 Å, against 3.30 in the perfect film"}, "from_the_chosen_site_Å": 2.18, "film's_change": {"furthest_move": "O by 3.86 Å", "move_over_0.5_Å": "2 O", "bonds_broken": "5 In–O and 1 Ga–O", "bonds_made": "3 In–O"}, "atoms_within_3.5_Å_xyz": "H 0.00 0.00 0.00; O -0.89 -0.39 -0.18; O 1.63 0.21 -0.35; O -0.66 2.23 0.38; In 0.06 -1.97 -1.31; In -1.74 1.23 -1.26; In 1.55 2.18 0.46; In 2.46 -1.15 1.12; O 0.88 -0.67 -2.77; O 1.01 1.48 2.51; Ga 2.43 0.02 -2.06; O -0.88 -3.07 0.44; In -1.13 1.65 2.55; In -0.54 -2.28 2.31; O 1.93 -2.64 -0.52", "H's_wavenumbers_cm⁻¹": [3294, 1118, 823], "trapped_electrons'_Kohn–Sham_level_eV": {"r²SCAN": -0.09, "HSE06": -0.53, "DD-PBE0": -1.16, "HISS": -0.96, "HSE06, relaxed": -0.62}, "formation_energy_eV": {"r²SCAN": 1.45, "HSE06": 1.24, "DD-PBE0": 0.94, "HISS": 0.99, "HSE06, relaxed": 1.19}, "of_which_the_images'_correction_in_r²SCAN_eV": 0.08, "to_add_for_a_free_energy_eV": {"for its H, against 0.05 bar of H₂": {"100 °C": 0.44}}, "relaxed_at_+1,_in_r²SCAN_at_the_lower_cutoff": {"over_the_form_given_at_+1_eV": 1.41, "film's_furthest_atom_from_its_first_place_Å": 3.69}}], "level_(+1/−1)_from_the_conduction_edge_eV": {"r²SCAN": 1.24, "HSE06": 1.12, "DD-PBE0": 0.82, "HISS": 0.74, "HSE06, relaxed": 1.09}, "that_level_with_each_form_at_−1_eV": {"searched as H⁻ on metal": {"r²SCAN": 1.24, "HSE06": 1.12, "DD-PBE0": 0.82, "HISS": 0.74, "HSE06, relaxed": 1.09}, "searched as a hydroxyl beside two trapped electrons": {"r²SCAN": 1.36, "HSE06": 1.2, "DD-PBE0": 0.91, "HISS": 0.93, "HSE06, relaxed": 1.17}}, "that_level_with_the_lower_forms_one_hop_away_eV": {"r²SCAN": 1.34, "HSE06": 1.31, "DD-PBE0": 1.01, "HISS": 1.05, "HSE06, relaxed": 1.27}, "stable_charge_at_the_conduction_edge,_before_any_hop": {"r²SCAN": "+1", "HSE06": "+1", "DD-PBE0": "+1", "HISS": "+1", "HSE06, relaxed": "+1"}, "those_methods_agree_on_it": true, "notes": ["At charge +1, the film doesn't go back once the defect is undone, but in r²SCAN stays 0.23 eV over where it began.", "In the second form at −1, in r²SCAN, the highest filled level lies over the conduction edge or within 0.3 eV of it, so in a larger cell the band may take its electrons.", "In the second form at −1, the film doesn't go back once the defect is undone, but in r²SCAN stays 1.69 eV over where it began."], "note_on_the_runs": "A run of rough relaxations has up to four, with the time of all and the steps of the longest.", "run_times": ["rough r²SCAN relaxations of a search, in our DFT code, 30 runs (177 to 178 atoms): 35 to 529 s each on 8 vCPUs (AMD EPYC, Intel Xeon).", "relaxations with a learned potential, and not DFT, 2 runs (178 atoms): 7 to 8 s each on one shared H100.", "rough r²SCAN relaxations of a search, in our DFT code, 30 runs (177 to 178 atoms): 133 to 3,185 s each on 4 vCPUs (AMD EPYC, Intel Xeon).", "r²SCAN relaxation and single point, in our DFT code, 5 runs (177 to 178 atoms): 184 to 512 s each on 8 vCPUs (AMD EPYC, Intel Xeon).", "single points in HSE06, DD-PBE0, HISS, with the search for lower states, in our DFT code, 2 runs (178 atoms): 47 to 57 s each on one H100.", "HSE06 relaxation and single point, in our DFT code, 2 runs (178 atoms): 26 s each on one H100.", "r²SCAN force constants by finite differences, in our DFT code, 3 runs (178 atoms): 429 to 710 s each on 8 vCPUs (AMD EPYC, Intel Xeon).", "single points in HSE06, DD-PBE0, HISS, with the search for lower states, in our DFT code (178 atoms): 2,528 s on 16 vCPUs (Intel Xeon).", "HSE06 relaxation and single point, in our DFT code (178 atoms): 1,307 s on 16 vCPUs (Intel Xeon).", "the molecule H₂ in each method, in our DFT code (2 atoms): 65 s on one H200.", "r²SCAN relaxation and single point, in our DFT code (177 atoms): 12 s on one H200.", "single points in HSE06, DD-PBE0, HISS, with the search for lower states, in our DFT code (177 atoms): 38 s on one H200.", "HSE06 relaxation and single point, in our DFT code (177 atoms): 21 s on one H200.", "single points in r²SCAN, HSE06, DD-PBE0, HISS, with the search for lower states, in our DFT code (177 atoms): 131 s on one H200.", "single points in HSE06, with the search for lower states, in our DFT code (177 atoms): 39 s on one H200."]}